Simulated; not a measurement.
{"formula": "CsNa2SbS4", "space_group": "I-42m", "property": "orbital make-up of the electronic states", "method": {"name": "r²SCAN+rVV10, with Löwdin's projections of the states", "program": "our DFT code", "known_error": "In our tests on 61 crystals, our DFT code and VASP agreed within 0.05 eV on a centre and 1 point on a share nine times in ten, but another choice of orbitals often changes a share by 10 to 60% of itself, and typically moves a centre by 0.1 eV, or by 0.3 for an early metal's d and 0.7 for a metal's p."}, "notes": ["Our DFT code projects the states on free atoms' orbitals, made orthogonal by Löwdin's method, and our own script averages over energy, so counts and shares are approximate.", "A shell's centre is the mean energy of the middle 80% of its filled states, over all its element's atoms, and its marks are the means around their 10% and 90% points. Its count includes its share of the bonds, so a formally empty shell has one too.", "Energies are from the valence-band top, and states are counted down to −17 eV. A shell may have gaps between its marks, so its centre is a mean and needn't be a level. Weight in a distant band can pull a mark far out, and the centre too.", "The shares of the highest filled and the lowest empty state are means over any states that are degenerate with them. Those within 0.3 eV can differ, since a flatter band nearby can outweigh that state.", "The rest of the states lies in shells that aren't named, such as most elements' outer s, or in no orbital, as between the atoms. Most metals' empty p shells aren't projected on, so their neighbours' counts and shares take in part of that weight.", "The empty d shell of Cs isn't projected on, so the other atoms' shares take in part of that weight.", "These states are calculated without spin–orbit coupling, which would split Cs 5p and Sb 5p.", "The remaining notes are on the crystal's structure and ground state.", "The gap in r²SCAN+rVV10 is typically 20 to 30% too narrow, by our tests."], "values": {"filled_shells": {"Cs 5p": {"electrons_per_atom": 6.0, "centre_eV": -6.73, "lower_mark_eV": -7.1, "upper_mark_eV": -6.2}, "Sb 5s": {"electrons_per_atom": 1.3, "centre_eV": -10.08, "lower_mark_eV": -13.2, "upper_mark_eV": -6.5}, "Sb 5p": {"electrons_per_atom": 2.5, "centre_eV": null, "lower_mark_eV": null, "upper_mark_eV": -2.9}, "S 3p": {"electrons_per_atom": 4.9, "centre_eV": -1.11, "lower_mark_eV": -3.7, "upper_mark_eV": -0.2}}, "shares_within_0.3_eV_of_the_valence_band_top_percent": {"S 3p": 97, "the rest": 3}, "shares_within_0.3_eV_of_the_conduction_band_bottom_percent": {"S 3p": 59, "Sb 5s": 28, "Sb 5p": 1, "the rest": 13}, "shares_of_the_highest_filled_state_percent": {"S 3p": 99, "the rest": 1}, "shares_of_the_lowest_empty_state_percent": {"S 3p": 59, "Sb 5s": 27, "the rest": 14}}, "structure": {"cell": {"a": 7.313, "c": 8.759}, "sites": [["Cs", "2a", 0, 0, 0], ["Na", "4d", 0, 0.5, 0.25], ["Sb", "2b", 0, 0, 0.5], ["S", "8i", 0.1873, 0.1873, 0.3497]], "relaxed_in": "r²SCAN+rVV10", "starting_structure": "a calculated one from the Alexandria database"}, "ground_state": {"method": "r²SCAN+rVV10", "program": "our DFT code", "energy_above_hull_meV_per_atom": 3, "magnetic_order": "none"}, "notes_on_the_results": {"notes": ["Part of Sb 5p lies far down, among the s bands, which pull its lower mark down to −11.4 eV, and can pull its centre too, which comes out at −5.28 eV, so neither is given as a value.", "The highest energy at which Cs 5p holds most of the states is −6.33 eV, and the next band begins 2.75 eV above that."]}, "run_times": {"this_property": ["Our DFT code, r²SCAN+rVV10 single point with density of states (8 atoms, 5×5×5 k-mesh, 11×11×11 k-mesh for the density of states): 24 s on 16 vCPUs (Intel Xeon)."]}}